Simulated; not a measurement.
{"formula": "Cs2RbBi2Br9", "space_group": "P321", "property": "refractive index and optical absorption", "method": {"name": "r²SCAN+rVV10 by independent particles, moved to HSE06's gap, without excitons, local fields, phonons or spin–orbit coupling", "program": "dft", "known_error": "In our tests on 54 crystals with direct gaps over 1.2 eV, it missed the refractive index measured below the gap by 3% on average, while Abbe numbers were about a quarter too high, and absorption near the edge was often only half the measured."}, "notes": ["If p, d or f levels of Bi form a band edge, spin–orbit coupling mixes them, which can shrink the spread between polarisations.", "The onsets share the error of HSE06's gap. In our tests on 56 compounds of Tl, Pb or Bi, HSE06 without spin–orbit coupling missed the measured gap by 0.5 eV on average, and was usually too wide.", "The remaining notes are on the crystal's structure and ground state.", "Without spin–orbit coupling, the gap in r²SCAN+rVV10 of a compound of Pb, Bi or Po can be far wider than the real one, as it is in PbTe and Bi₂Te₃.", "With spin–orbit coupling a gap in r²SCAN+rVV10 is usually too narrow, so it needn't be nearer the real one than the gap without."], "caution": "Some of these results are doubtful; see the notes after them.", "values": {"refractive_index_at_long_wavelengths": 2.05, "electronic_permittivity": 4.21, "refractive_index_at_589_nm": 2.18, "refractive_index_at_589_nm_by_polarisation": {"across c": 2.17, "along c": 2.18}, "birefringence_at_long_wavelengths": 0.0, "birefringence_at_589_nm": 0.006, "abbe_number": 11, "onset_of_direct_absorption_at_1_per_μm_eV": 3.29, "onset_above_band_gap_eV": 0.07, "onset_of_direct_absorption_at_10_per_μm_eV": 3.57, "direct_absorption_at_589_nm_per_μm": 0, "efficiency_of_an_ideal_solar_cell_0.5_μm_thick_by_direct_absorption_percent": 2.2}, "structure": {"cell": {"a": 7.875, "c": 9.788}, "sites": [["Cs", "2d", "1/3", "2/3", 0.3369], ["Rb", "1a", 0, 0, 0], ["Bi", "2d", "1/3", "2/3", 0.8087], ["Br", "3e", 0.4526, 0, 0], ["Br", "6g", 0.1495, 0.8225, 0.6612]], "relaxed_in": "r²SCAN+rVV10", "starting_structure": "a calculated one, made by putting other elements into a structure from the Materials Project or the Crystallography Open Database and relaxing it with the learned potential PET-OMat"}, "ground_state": {"method": "r²SCAN+rVV10", "program": "dft", "energy_above_hull_meV_per_atom": 10, "magnetic_order": "none"}, "notes_on_the_results": {"notes": ["Every transition is moved up by 0.37 eV, which makes the least direct gap 3.25 eV, as in HSE06. The band gap in HSE06 is 3.23 eV, and without phonons nothing is absorbed between the two.", "The transition across r²SCAN+rVV10's least direct gap, at Γ, is allowed: its Kane energy 2|p|²/m is 2.10 eV, as a mean over polarisations (0.00 across c and 6.3 along c).", "Some polarisation reaches 1 per μm at 3.25 eV, and at 3.50 eV all of them do, a spread of 0.25 eV. By axis, it is first reached at 3.50 eV across c and 3.25 eV along c.", "Up to 10 eV, the mean ε₂, smoothed by 0.1 eV, has peaks of 6.5 at 4.2 eV, 5.3 at 5.2 eV and 4.4 at 8.4 eV.", "Spin–orbit coupling, which is left out, narrows the least direct gap by 0.75 eV, and may move the onsets by as much. The Abbe number would be lower, with the edge so near to blue light. A solar cell's efficiency could be far from this one."]}, "run_times": {"this_property": ["HSE06 single point with band energies (14 atoms, 18 k-points, bands at 4 k-points): 69 s on 16 vCPUs (Intel Xeon).", "r²SCAN+rVV10 single point with independent-particle optics (14 atoms, 36 k-points, 149 bands, k·p interpolation between the k-points): 70 s on 4 vCPUs (Intel Xeon).", "r²SCAN+rVV10 single point with independent-particle optics (14 atoms, 36 k-points, 1 k-point for the optics, 35 empty bands): 50 s on 4 vCPUs (Intel Xeon).", "Together these used 26 vCPU-minutes."]}}